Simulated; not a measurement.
{"formula": "SrLaCuGaO5", "space_group": "Cc", "property": "band gap", "method": {"name": "HSE06, without phonons or spin–orbit coupling", "program": "dft", "known_error": "In our tests on nine magnetic oxides of copper, HSE06's gap was always wider than the measured one, by 1.4 eV on average."}, "notes": ["Excitations within a partly filled d shell can absorb light far below this gap.", "Coordinates of k are in the reciprocal axes of the conventional cell.", "The remaining notes are on the crystal's structure and ground state.", "r²SCAN can choose the wrong magnetic order, or give one to a crystal that really has none."], "caution": "The crystal's structure or ground state is in some doubt; see the notes after the results.", "structure": {"cell": {"a": 17.389, "b": 5.539, "c": 5.333, "beta": 107.57}, "sites": [["Sr", "4a", 0, 0.2347, 0], ["La", "4a", 0.2145, 0.2664, 0.2112], ["Cu", "4a", 0.1071, 0.2484, 0.6065], ["Ga", "4a", 0.3614, 0.183, 0.8208], ["O", "4a", 0.1114, 0.4952, 0.3566], ["O", "4a", 0.1219, 0.0009, 0.8724], ["O", "4a", 0.2633, 0.3166, 0.7979], ["O", "4a", 0.3544, 0.1283, 0.4613], ["O", "4a", 0.462, 0.2931, 0.9815]], "relaxed_in": "r²SCAN", "starting_structure": "a calculated one from the Materials Project"}, "values": {"band_gap_eV": 3.03, "gap_type": "indirect", "valence_top_at": "zone-boundary point k = (0.5, 0.5, 0)", "conduction_bottom_at": "zone-boundary point k = (0.5, 0.5, −0.5)", "least_direct_gap_eV": 3.74, "least_direct_gap_at": "zone-boundary point k = (0.5, 0.5, −0.5)", "sizes_of_the_largest_moments_within_atomic_spheres_μB": {"Cu": 0.68}}, "ground_state": {"method": "r²SCAN", "program": "dft", "energy_above_hull_meV_per_atom": 5, "band_gap_eV": 0.68, "magnetic_order": "antiferromagnetic"}, "notes_on_the_results": {"notes": ["The remaining notes are on the crystal's structure and ground state.", "Learned potentials relaxed some other structures of this formula and put them higher, and DFT didn't calculate them, so one may still be lower."]}, "run_times": {"this_property": ["HSE06 single point with band energies (18 atoms, 32 k-points, bands at 4 k-points, spin-polarised): 1.7 min on 16 vCPUs (AMD EPYC)."]}}